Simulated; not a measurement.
{"fragment": "Cl", "formula": "Cl", "covered_by": "Me-amd*, 3 in the cell, or 1.9 a nm²", "abbreviations": {"Me-amd": "N,N'-dimethylacetamidinate, C4H9N2"}, "face": "NiSi(111)", "about": "Part of a network of reactions for the thermal atomic layer deposition of NiSi on itself. The slab was cut from the crystal at rev-vdW-DF2's lattice (a = 5.156, b = 3.364, c = 5.600 Å), and is 8.2 Å thick, with its lowest 57% of atoms held and Ni and Si outermost. In rev-vdW-DF2 it had the lowest surface energy, by only 1 to 3%, of 39 endings of 9 low-index faces that aren't polar, each in its smallest cell, at chemical potentials midway between those of the film's equilibria with its two neighbouring solids. In rev-vdW-DF2's tests of this slab with Cl, CO and an adatom, a finer k-mesh than the energies' moved an energy of adsorption by up to 0.01 eV (0.8%), a wider cell (where the site was the same) by 0.009 eV (0.7%), and more held layers by 0.03 eV (2.3%), where the percentages are of those energies' mean size.", "method": "Plane-wave PAW DFT in our DFT code. rev-vdW-DF2 made the structures and vibrations, from starts that learned potentials proposed, and r²SCAN+rVV10, optB88-vdW and RPBE are single points on those structures. optB88-vdW is close kin to rev-vdW-DF2, so their agreement shows little. RPBE has no dispersion, so it binds large fragments too weakly, to the slab and to each other. A star marks what is adsorbed. Energies are electronic, with no zero-point energy unless they say so. PET-MAD ran with D3 dispersion. The slab is Ni56Si64, with its lowest 68 atoms held, in a cell of 1.54 nm² by 25 Å, with a dipole correction. Its k-mesh is 2×2 shifted for structures and 3×3 shifted for energies, which are extrapolated from a Gaussian smearing of 0.2 eV. Each energy had a search for lower electronic states. rev-vdW-DF2's also tested for a magnet, and the other methods have spin only where it found one. In a bond or a structure the slab's atoms are marked (s) and the layer's (l), and z is from the slab's highest atom under the layer alone. Atoms count as bonded within 1.22 times the sum of their covalent radii plus 0.1 Å, and hollows of different stacking aren't told apart. Wavenumbers are with the slab held still, so by the reduced mass the stretch of a bond to one of its atoms is too low, by up to about half where that atom is much the lighter. The layer is held still too, so the stretch of a heavy atom's bond to one of its light atoms can be several times too low. The layer's copies are spectators, and whatever the equation names is added to them. Every structure has that same count, which stay whole on the slab but are arranged anew, and its energy is taken against the layer alone, as its own search arranged it, which needn't be the lowest way. What is added can squeeze the spectators into the rest of a small cell, which can cost more than on a wide face at this coverage. Only a metal atom that is added, bare or in a complex, may bond to spectators, and not if one of its ligands is their like. Any other bond to one counts as another species, and so as another step. Whether such a layer would form, or last at a process's temperature, isn't tested here.", "the_layer_alone_in_rev-vdW-DF2": {"copies_by_their_bonds": {"C to 1 Si; N to 1 Si (×2)": 2, "N to 1 Si (×2)": 1}}, "known_errors": ["Against 9 binding energies of H, O and small molecules on Ru, Rh and Ir, derived from measurements, the mean absolute error was 0.33 eV (29% of the mean size) in rev-vdW-DF2, 0.49 (43%) in r²SCAN+rVV10, 0.33 (29%) in optB88-vdW and 0.29 (25%) in RPBE. In rev-vdW-DF2, all of them were too strong. RPBE's error is mostly that of NH₃ and two alkanes, which it binds too weakly or not at all. In rev-vdW-DF2, 7 differences between them of over 0.2 eV (0.61 on average) were 25% off, and 100% had the right sign. So rev-vdW-DF2 missed our pass mark (0.2 eV and 25%, with differences under 50% off and 85% right in sign). Trends between faces are barely tested. No measured case had a halogen, a precursor or a large ligand, or was on Mo or a compound.", "That check is of clean faces. Among spectators only two values were checked, water's binding among O on Ru and CO's barrier to burning among O on Rh (with 0.44 of a layer, against the measured 0.5), and the mean absolute error was 0.18 eV (20% of the mean size) in rev-vdW-DF2, 0.33 (37%) in r²SCAN+rVV10, 0.18 (21%) in optB88-vdW and 0.27 (30%) in RPBE. These are too few for a pass.", "A lower arrangement may exist. A fragment that is no step's reactant has seldom had such a start.", "Of 161 random states and tops on covered faces, a search twice as long from another seed found one lower by over 0.1 eV for 29 (18%), by 1.12 eV at most, and only a higher one for 25. It found one for 1 of the 2 that had none.", "In 14 random cases with no spin in the narrower cells, VASP's r²SCAN+rVV10 gave the saddles' heights over their two ends within 0.008 eV of this program's on average (1.0% of their mean size), and 0.04 eV at worst."], "search": "The learned potential PET-MAD relaxed 120 starts, and then 64 changes to the lowest. Another learned potential relaxed the lowest again. DFT relaxed 4 of the proposed structures.", "reaction": "Cl(g) → Cl*", "its_energy_eV": {"covered": {"rev-vdW-DF2": -3.71, "r²SCAN+rVV10": -3.71, "optB88-vdW": -3.69, "RPBE": -3.81, "range": "0.12 eV, 3% of their mean size (0.02 eV without RPBE)", "signs": "agree"}, "clean": {"rev-vdW-DF2": -3.84, "r²SCAN+rVV10": -3.98, "optB88-vdW": -3.82, "RPBE": -3.45}}, "rise_from_the_clean_face_eV": {"rev-vdW-DF2": 0.12, "r²SCAN+rVV10": 0.27, "optB88-vdW": 0.13, "RPBE": -0.36, "range": "0.63 eV, 286% of their mean size (0.15 eV without RPBE)", "signs": "differ, but only by RPBE's"}, "in_rev-vdW-DF2": {"bonded": "Cl to 1 Si", "bonded_on_the_clean_face": "Cl to 1 Si", "bonds_to_the_slab_Å": {"Cl1–Si(s)": [2.15]}, "bader_charge_e": -0.77, "work_function_eV": {"the_layer_alone": 3.22, "with_it": 2.9}, "to_the_nearest_spectators_Å": ["Cl1–H(l) 2.95", "Cl1–H(l) 2.96", "Cl1–H(l) 4.76"], "structure_Å": "Cl1 0.00 0.00 2.05; Si(s) 0.27 -0.47 -0.03; H(l) 2.85 0.35 2.76; H(l) -2.22 1.92 2.40; H(l) -4.56 -1.36 1.74"}, "notes": ["Some of the clean face's values are from a cell of another width."], "run_times": ["a search for a fragment's layers with the learned potential PET-MAD (240 atoms): 5,788 s on 16 vCPUs (AMD EPYC).", "anneals by molecular dynamics, and relaxations with a learned potential, and not DFT (165 atoms): 123 s on one shared H100.", "relaxations with a learned potential, and not DFT, 2 runs (165 to 166 atoms): 2 s each on one shared H100.", "rev-vdW-DF2 relaxation of a slab in our DFT code, 9 runs (165 to 166 atoms): 231 to 994 s each on 16 vCPUs (AMD EPYC, Intel Xeon).", "rev-vdW-DF2 single point on a slab in our DFT code, with a search for lower electronic states, 4 runs (165 to 166 atoms): 68 to 925 s each on 16 vCPUs (AMD EPYC, Intel Xeon).", "a search for a fragment's poses with the learned potential PET-MAD (121 atoms): 130 s on 16 vCPUs (AMD EPYC).", "a search for a fragment's poses among spectators with the learned potential PET-MAD (166 atoms): 895 s on 16 vCPUs (AMD EPYC).", "r²SCAN+rVV10 single point on a slab in our DFT code, with a search for lower electronic states, 2 runs (165 to 166 atoms): 339 to 362 s each on 16 vCPUs (AMD EPYC, Intel Xeon).", "optB88-vdW single point on a slab in our DFT code, with a search for lower electronic states, 2 runs (165 to 166 atoms): 99 to 101 s each on 16 vCPUs (AMD EPYC).", "RPBE single point on a slab in our DFT code, with a search for lower electronic states, 2 runs (165 to 166 atoms): 69 to 85 s each on 16 vCPUs (AMD EPYC).", "rev-vdW-DF2 force constants of an adsorbate by finite differences in our DFT code (166 atoms): 212 s on 16 vCPUs (AMD EPYC)."]}